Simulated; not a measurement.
{"formula": "K5(CN2)3", "space_group": "Im-3m", "property": "electric field gradients and quadrupole couplings", "method": {"name": "r²SCAN", "program": "dft", "known_error": "In our tests on 74 crystals, none a known magnet or with a U, 83 quadrupole couplings lay typically 10% from the measured ones, but small ones can be far off, and in four salts with nearly degenerate d orbitals Fe's Mössbauer splittings were mostly 1.6 to 3 times too large."}, "notes": ["The gradients are for atoms at rest. Vzz is the tensor's principal value of largest size. A coupling is the size of eQVzz/h, for the isotope's tabulated quadrupole moment Q (Stone, IAEA, INDC(NDS)-0833, 2021). A site's number counts its element's sites in the structure's order.", "The gradients are those of the magnetic state, whose order, uneven filling of the orbitals or slight distortion can give a site a gradient or an asymmetry that the structure's symmetry forbids. Where it makes a site's atoms differ, the largest is given. An NQR line leaves out the hyperfine field of that order, which would split it.", "The remaining notes are on the crystal's structure and ground state.", "Without a U, r²SCAN can turn an insulating salt or complex with moments into a metal."], "caution": "The crystal's structure or ground state is in some doubt; see the notes after the results.", "values": {"sites": {"K1": {"Vzz_1e21_V_per_m2": 0.0}, "K2": {"Vzz_1e21_V_per_m2": -0.57, "asymmetry": 0.0, "isotope": "39K", "quadrupole_coupling_size_MHz": 0.834, "highest_NQR_line_MHz": 0.417}, "C": {"Vzz_1e21_V_per_m2": -3.95, "asymmetry": 0.0}, "N": {"Vzz_1e21_V_per_m2": -0.06, "asymmetry": 0.0, "Vzz_axis": "along ⟨100⟩ (towards a neighbouring C)", "isotope": "14N", "quadrupole_coupling_size_MHz": 0.031, "highest_NQR_line_MHz": 0.023}}}, "structure": {"cell": {"a": 7.958}, "sites": [["K", "2a", 0, 0, 0], ["K", "8c", 0.25, 0.25, 0.25], ["C", "6b", 0, 0.5, 0.5], ["N", "12e", 0.3451, 0, 0]], "relaxed_in": "r²SCAN", "starting_structure": "a calculated one from the Materials Project"}, "ground_state": {"method": "r²SCAN", "program": "dft", "energy_above_hull_meV_per_atom": 67, "magnetic_order": "ferromagnetic", "kind_of_order_is_decided_in_this_method": false}, "notes_on_the_results": {"notes": ["Among the atoms of N, Vzz lies along 3 different directions.", "By Löwdin's projections, N's p orbital along the axis of Vzz holds 1.40 electrons, and the two across it 1.40 each on average. These counts move charge from anions to cations, so they compare only between sites with like neighbours, and to about 0.03 electron. In our tests an imbalance of under 0.2 electron followed the gradient poorly.", "At K2 and C, a coarser mesh of k-points may change the gradient by up to a quarter, or by 0.04 × 10²¹ V/m² where it is small.", "The remaining notes are on the crystal's structure and ground state.", "The magnetic order is undecided, since no order with opposed spins was tried. DFT often gives a metal weak moments that the real one lacks, so this one's may not be real."]}, "run_times": {"this_property": ["r²SCAN single point with electric field gradients (14 atoms, 9×9×9 k-mesh, spin-polarised): 12 s on 16 vCPUs (AMD EPYC).", "r²SCAN single point with electric field gradients (14 atoms, 7×7×7 k-mesh, spin-polarised): 32 s on 4 vCPUs (AMD EPYC).", "r²SCAN single point (14 atoms, 7×7×7 k-mesh, spin-polarised): 38 s on 4 vCPUs (AMD EPYC).", "Together these used 7.9 vCPU-minutes."]}}